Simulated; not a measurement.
{"material": "amorphous Zn₀.₉Sc₀.₁O₁.₀₅ on 4H-SiC", "family": "amorphous insulators on GaN and silicon carbide", "design": {"channel": "4H-SiC", "host": "Zn", "guest": "Sc", "share": 0.1, "nitrogen": 0}, "what": "one periodic stack of amorphous Zn₀.₉Sc₀.₁O₁.₀₅ and 4H-SiC(0001), with two interfaces", "formula": "Sc6Zn56C120H24O77Si120", "method": "Quenched from the melt with the learned potential PET-MAD, and partly relaxed in r²SCAN with the channel's inner planes held. The barriers use this stack's line-up, HSE06 edges for the channel, and dielectric-dependent PBE0 edges for the vibrating glass. The channel is two mirrored halves, whose backs are capped with hydrogen and face each other across a gap.", "check_against_measurements": {"summary": "Barriers for holes were compared with 18 photoemission values from three groups, mostly of simple oxides on GaN. A change of insulator within one group's values was 0.63 eV off, against 1.03 eV for predicting no change, but among the metal oxides alone it was hardly better than predicting no change. Barriers for electrons failed the same check (1.6 eV off, no better than no change), and oxynitrides, the interface's own dipole and the other properties are unchecked.", "properties": {"barrier for holes": {"bar": "missed, with an error in a change of 0.63 eV, where 0.5 was allowed and predicting no change gives 1.03", "least_change_taken_as_resolved": "0.65 eV"}}, "failed": {"barrier for electrons": "an error in a change of 1.63 eV, against a bar of 0.50 and 1.60 for predicting no change"}}, "known_limit": "Against 12 measured cases on GaN and SiC, ten of this method's conduction edges were within about 0.8 eV, as often high as low. MgO's was about 3 eV too low, and that of an oxide of Al and Ti 1.5 eV too high. So a change in the barrier for electrons between insulators was no better than predicting none.", "caveats": ["By our own rule, a cell is partly crystallised if its cations' strongest Bragg peak is over half a perfect crystal's. Glassy ones have 0.15 to 0.4 of it, and some lie between.", "The hybrid's gaps of these glasses can miss those of real films by about 2 eV either way. Silica's is 9.9 eV against a measured 8.9 (Afanas'ev and Stesmans, 2000), and MgO's barriers on GaN are 2.3 eV for holes and 0.1 for electrons, against a measured 1.2 and 2.8 (Supardan and colleagues, 2019)."], "quench_ps": 15.0, "partly_crystallised": false, "strongest_bragg_peak_of_the_cations": 0.292, "barriers_ev": {"electrons": -1.714, "holes": 1.73}, "r2scan_gap_at_one_k_point_ev": 0.686, "largest_force_left_ev_angstrom": 0.063, "structure_from_learned_potential": {"lattice_angstrom": [[9.228, 5.328, 0.0], [-9.228, 5.328, 0.0], [0.0, 0.0, 48.685]], "sites_fractional": [["Si", 0.0023, 0.5042, 0.5646], ["Si", 0.1649, 0.8355, 0.5628], ["Si", 0.0005, 0.0015, 0.5628], ["Si", 0.1677, 0.3368, 0.5636], ["Si", 0.3317, 0.6684, 0.5629], ["Si", 0.3323, 0.1693, 0.5623], ["Si", 0.4991, 0.4989, 0.5634], ["Si", 0.6651, 0.8355, 0.5626], ["Si", 0.4992, 0.0026, 0.5622], ["Si", 0.6676, 0.3386, 0.5648], ["Si", 0.834, 0.6714, 0.564], ["Si", 0.8321, 0.1686, 0.5636], ["C", 0.1655, 0.6682, 0.5503], ["C", 0.332, 0.0016, 0.5497], ["C", 0.1655, 0.1697, 0.55], ["C", 0.3335, 0.5015, 0.5502], ["C", 0.4992, 0.8348, 0.5498], ["C", 0.5015, 0.3352, 0.5502], ["C", 0.6655, 0.6681, 0.5506], ["C", 0.8323, 0.0019, 0.5504], ["C", 0.6675, 0.171, 0.5506], ["C", 0.8353, 0.5038, 0.5513], ["C", 0.9992, 0.8353, 0.5498], ["C", 0.9997, 0.3359, 0.5511], ["Si", 0.166, 0.6665, 0.5114], ["Si", 0.3329, 0.0002, 0.5112], ["Si", 0.1663, 0.1673, 0.5113], ["Si", 0.3333, 0.5, 0.5114], ["Si", 0.4998, 0.8333, 0.5111], ["Si", 0.5007, 0.3338, 0.5114], ["Si", 0.6664, 0.6668, 0.5115], ["Si", 0.833, 0.0004, 0.5114], ["Si", 0.667, 0.1679, 0.5116], ["Si", 0.8338, 0.5007, 0.512], ["Si", 0.9997, 0.8334, 0.5113], ["Si", 0.9998, 0.3339, 0.5118], ["C", 0.1667, 0.5, 0.4984], ["C", 0.3333, 0.8333, 0.4984], ["C", 0.1667, 1.0, 0.4984], ["C", 0.3333, 0.3333, 0.4984], ["C", 0.5, 0.6667, 0.4984], ["C", 0.5, 0.1667, 0.4984], ["C", 0.6667, 0.5, 0.4984], ["C", 0.8333, 0.8333, 0.4984], ["C", 0.6667, 1.0, 0.4984], ["C", 0.8333, 0.3333, 0.4984], ["C", 0.0, 0.6667, 0.4984], ["C", 0.0, 0.1667, 0.4984], ["Si", 0.1667, 0.5, 0.4595], ["Si", 0.3333, 0.8333, 0.4595], ["Si", 0.1667, 1.0, 0.4595], ["Si", 0.3333, 0.3333, 0.4595], ["Si", 0.5, 0.6667, 0.4595], ["Si", 0.5, 0.1667, 0.4595], ["Si", 0.6667, 0.5, 0.4595], ["Si", 0.8333, 0.8333, 0.4595], ["Si", 0.6667, 1.0, 0.4595], ["Si", 0.8333, 0.3333, 0.4595], ["Si", 0.0, 0.6667, 0.4595], ["Si", 0.0, 0.1667, 0.4595], ["C", 0.1667, 0.6667, 0.4465], ["C", 0.3333, 0.0, 0.4465], ["C", 0.1667, 0.1667, 0.4465], ["C", 0.3333, 0.5, 0.4465], ["C", 0.5, 0.8333, 0.4465], ["C", 0.5, 0.3333, 0.4465], ["C", 0.6667, 0.6667, 0.4465], ["C", 0.8333, 0.0, 0.4465], ["C", 0.6667, 0.1667, 0.4465], ["C", 0.8333, 0.5, 0.4465], ["C", 0.0, 0.8333, 0.4465], ["C", 0.0, 0.3333, 0.4465], ["Si", 0.1667, 0.6667, 0.4077], ["Si", 0.3333, 0.0, 0.4077], ["Si", 0.1667, 0.1667, 0.4077], ["Si", 0.3333, 0.5, 0.4077], ["Si", 0.5, 0.8333, 0.4077], ["Si", 0.5, 0.3333, 0.4077], ["Si", 0.6667, 0.6667, 0.4077], ["Si", 0.8333, 0.0, 0.4077], ["Si", 0.6667, 0.1667, 0.4077], ["Si", 0.8333, 0.5, 0.4077], ["Si", 0.0, 0.8333, 0.4077], ["Si", 0.0, 0.3333, 0.4077], ["C", 1.0, 0.5, 0.3949], ["C", 0.1667, 0.8333, 0.3949], ["C", 0.0, 0.0, 0.3949], ["C", 0.1667, 0.3333, 0.3949], ["C", 0.3333, 0.6667, 0.3949], ["C", 0.3333, 0.1667, 0.3949], ["C", 0.5, 0.5, 0.3949], ["C", 0.6667, 0.8333, 0.3949], ["C", 0.5, 1.0, 0.3949], ["C", 0.6667, 0.3333, 0.3949], ["C", 0.8333, 0.6667, 0.3949], ["C", 0.8333, 0.1667, 0.3949], ["Si", 1.0, 0.5, 0.356], ["Si", 0.1667, 0.8333, 0.356], ["Si", 0.0, 0.0, 0.356], ["Si", 0.1667, 0.3333, 0.356], ["Si", 0.3333, 0.6667, 0.356], ["Si", 0.3333, 0.1667, 0.356], ["Si", 0.5, 0.5, 0.356], ["Si", 0.6667, 0.8333, 0.356], ["Si", 0.5, 1.0, 0.356], ["Si", 0.6667, 0.3333, 0.356], ["Si", 0.8333, 0.6667, 0.356], ["Si", 0.8333, 0.1667, 0.356], ["C", 0.1667, 0.6667, 0.3431], ["C", 0.3333, 0.0, 0.3431], ["C", 0.1667, 0.1667, 0.3431], ["C", 0.3333, 0.5, 0.3431], ["C", 0.5, 0.8333, 0.3431], ["C", 0.5, 0.3333, 0.3431], ["C", 0.6667, 0.6667, 0.3431], ["C", 0.8333, 0.0, 0.3431], ["C", 0.6667, 0.1667, 0.3431], ["C", 0.8333, 0.5, 0.3431], ["C", 0.0, 0.8333, 0.3431], ["C", 0.0, 0.3333, 0.3431], ["H", 0.1667, 0.6667, 0.3211], ["H", 0.3333, 0.0, 0.3211], ["H", 0.1667, 0.1667, 0.3211], ["H", 0.3333, 0.5, 0.3211], ["H", 0.5, 0.8333, 0.3211], ["H", 0.5, 0.3333, 0.3211], ["H", 0.6667, 0.6667, 0.3211], ["H", 0.8333, 0.0, 0.3211], ["H", 0.6667, 0.1667, 0.3211], ["H", 0.8333, 0.5, 0.3211], ["H", 0.0, 0.8333, 0.3211], ["H", 0.0, 0.3333, 0.3211], ["Si", 0.0024, 0.5022, 0.0005], ["Si", 0.1698, 0.8371, 0.0001], ["Si", 0.0033, 0.0028, 0.0003], ["Si", 0.1654, 0.3346, 0.001], ["Si", 0.337, 0.6684, 0.9992], ["Si", 0.3386, 0.1726, 0.0004], ["Si", 0.5008, 0.5004, 0.9993], ["Si", 0.6708, 0.8354, 0.9995], ["Si", 0.5016, 0.0028, 0.9998], ["Si", 0.6748, 0.3404, 0.9991], ["Si", 0.8377, 0.6685, 0.9988], ["Si", 0.8305, 0.1639, 0.9996], ["C", 0.1709, 0.6698, 0.0124], ["C", 0.3355, 0.004, 0.013], ["C", 0.1701, 0.1692, 0.013], ["C", 0.3349, 0.5017, 0.0127], ["C", 0.5031, 0.8356, 0.0123], ["C", 0.5048, 0.3371, 0.0125], ["C", 0.6686, 0.6668, 0.012], ["C", 0.8355, 0.0001, 0.013], ["C", 0.6668, 0.1692, 0.0127], ["C", 0.8372, 0.5043, 0.0131], ["C", 0.0021, 0.835, 0.0128], ["C", 0.9989, 0.3333, 0.0133], ["Si", 0.1676, 0.6673, 0.0514], ["Si", 0.3337, 0.0009, 0.0517], ["Si", 0.1672, 0.1669, 0.0518], ["Si", 0.3338, 0.5006, 0.0515], ["Si", 0.5006, 0.8338, 0.0513], ["Si", 0.501, 0.334, 0.0515], ["Si", 0.6671, 0.6665, 0.0512], ["Si", 0.8335, 0.9998, 0.0516], ["Si", 0.6666, 0.1672, 0.0514], ["Si", 0.8337, 0.5007, 0.0516], ["Si", 0.0, 0.8332, 0.0515], ["Si", 0.9995, 0.3331, 0.0517], ["C", 0.1667, 0.5, 0.0645], ["C", 0.3333, 0.8333, 0.0645], ["C", 0.1667, 1.0, 0.0645], ["C", 0.3333, 0.3333, 0.0645], ["C", 0.5, 0.6667, 0.0645], ["C", 0.5, 0.1667, 0.0645], ["C", 0.6667, 0.5, 0.0645], ["C", 0.8333, 0.8333, 0.0645], ["C", 0.6667, 1.0, 0.0645], ["C", 0.8333, 0.3333, 0.0645], ["C", 0.0, 0.6667, 0.0645], ["C", 0.0, 0.1667, 0.0645], ["Si", 0.1667, 0.5, 0.1034], ["Si", 0.3333, 0.8333, 0.1034], ["Si", 0.1667, 1.0, 0.1034], ["Si", 0.3333, 0.3333, 0.1034], ["Si", 0.5, 0.6667, 0.1034], ["Si", 0.5, 0.1667, 0.1034], ["Si", 0.6667, 0.5, 0.1034], ["Si", 0.8333, 0.8333, 0.1034], ["Si", 0.6667, 1.0, 0.1034], ["Si", 0.8333, 0.3333, 0.1034], ["Si", 0.0, 0.6667, 0.1034], ["Si", 0.0, 0.1667, 0.1034], ["C", 0.1667, 0.6667, 0.1164], ["C", 0.3333, 0.0, 0.1164], ["C", 0.1667, 0.1667, 0.1164], ["C", 0.3333, 0.5, 0.1164], ["C", 0.5, 0.8333, 0.1164], ["C", 0.5, 0.3333, 0.1164], ["C", 0.6667, 0.6667, 0.1164], ["C", 0.8333, 0.0, 0.1164], ["C", 0.6667, 0.1667, 0.1164], ["C", 0.8333, 0.5, 0.1164], ["C", 0.0, 0.8333, 0.1164], ["C", 0.0, 0.3333, 0.1164], ["Si", 0.1667, 0.6667, 0.1552], ["Si", 0.3333, 0.0, 0.1552], ["Si", 0.1667, 0.1667, 0.1552], ["Si", 0.3333, 0.5, 0.1552], ["Si", 0.5, 0.8333, 0.1552], ["Si", 0.5, 0.3333, 0.1552], ["Si", 0.6667, 0.6667, 0.1552], ["Si", 0.8333, 0.0, 0.1552], ["Si", 0.6667, 0.1667, 0.1552], ["Si", 0.8333, 0.5, 0.1552], ["Si", 0.0, 0.8333, 0.1552], ["Si", 0.0, 0.3333, 0.1552], ["C", 1.0, 0.5, 0.168], ["C", 0.1667, 0.8333, 0.168], ["C", 0.0, 0.0, 0.168], ["C", 0.1667, 0.3333, 0.168], ["C", 0.3333, 0.6667, 0.168], ["C", 0.3333, 0.1667, 0.168], ["C", 0.5, 0.5, 0.168], ["C", 0.6667, 0.8333, 0.168], ["C", 0.5, 1.0, 0.168], ["C", 0.6667, 0.3333, 0.168], ["C", 0.8333, 0.6667, 0.168], ["C", 0.8333, 0.1667, 0.168], ["Si", 1.0, 0.5, 0.2069], ["Si", 0.1667, 0.8333, 0.2069], ["Si", 0.0, 0.0, 0.2069], ["Si", 0.1667, 0.3333, 0.2069], ["Si", 0.3333, 0.6667, 0.2069], ["Si", 0.3333, 0.1667, 0.2069], ["Si", 0.5, 0.5, 0.2069], ["Si", 0.6667, 0.8333, 0.2069], ["Si", 0.5, 1.0, 0.2069], ["Si", 0.6667, 0.3333, 0.2069], ["Si", 0.8333, 0.6667, 0.2069], ["Si", 0.8333, 0.1667, 0.2069], ["C", 0.1667, 0.6667, 0.2198], ["C", 0.3333, 0.0, 0.2198], ["C", 0.1667, 0.1667, 0.2198], ["C", 0.3333, 0.5, 0.2198], ["C", 0.5, 0.8333, 0.2198], ["C", 0.5, 0.3333, 0.2198], ["C", 0.6667, 0.6667, 0.2198], ["C", 0.8333, 0.0, 0.2198], ["C", 0.6667, 0.1667, 0.2198], ["C", 0.8333, 0.5, 0.2198], ["C", 0.0, 0.8333, 0.2198], ["C", 0.0, 0.3333, 0.2198], ["H", 0.1667, 0.6667, 0.2418], ["H", 0.3333, 0.0, 0.2418], ["H", 0.1667, 0.1667, 0.2418], ["H", 0.3333, 0.5, 0.2418], ["H", 0.5, 0.8333, 0.2418], ["H", 0.5, 0.3333, 0.2418], ["H", 0.6667, 0.6667, 0.2418], ["H", 0.8333, 0.0, 0.2418], ["H", 0.6667, 0.1667, 0.2418], ["H", 0.8333, 0.5, 0.2418], ["H", 0.0, 0.8333, 0.2418], ["H", 0.0, 0.3333, 0.2418], ["O", 0.1067, 0.9125, 0.8071], ["O", 0.7576, 0.7265, 0.7335], ["Zn", 0.3154, 0.3475, 0.9463], ["O", 0.4235, 0.6011, 0.7634], ["Zn", 0.8917, 0.9899, 0.8765], ["Sc", 0.6755, 0.2512, 0.7201], ["O", 0.5682, 0.188, 0.9099], ["Zn", 0.6344, 0.7298, 0.7629], ["O", 0.242, 0.3658, 0.9089], ["Zn", 0.043, 0.1697, 0.6188], ["Sc", 0.3887, 0.3113, 0.6275], ["Zn", 0.9846, 0.3182, 0.9518], ["Zn", 0.1946, 0.5069, 0.6217], ["O", 0.7767, 0.8055, 0.8542], ["O", 0.4882, 0.4957, 0.9653], ["Zn", 0.6038, 0.2863, 0.6616], ["O", 0.0921, 0.5014, 0.8683], ["Zn", 0.8451, 0.8462, 0.947], ["Zn", 0.5588, 0.6121, 0.6683], ["Zn", 0.3924, 0.5368, 0.7269], ["O", 0.1636, 0.5959, 0.8084], ["Zn", 0.2429, 0.0132, 0.7784], ["O", 0.3905, 0.8589, 0.9084], ["Zn", 0.7593, 0.5508, 0.7353], ["Zn", 0.9462, 0.4791, 0.6757], ["Zn", 0.4501, 0.8847, 0.7745], ["O", 0.404, 0.0946, 0.8522], ["Zn", 0.3285, 0.8273, 0.9467], ["O", 0.7932, 0.2977, 0.6557], ["O", 0.1702, 0.3414, 0.5977], ["O", 0.4408, 0.3597, 0.874], ["O", 0.3604, 0.8493, 0.7021], ["Zn", 0.7391, 0.6943, 0.8903], ["Zn", 0.0866, 0.2598, 0.7291], ["O", 0.847, 0.6718, 0.9649], ["O", 0.3297, 0.6655, 0.5963], ["O", 0.7251, 0.7274, 0.7987], ["O", 0.8893, 0.5738, 0.7679], ["Zn", 0.18, 0.9847, 0.8439], ["O", 0.752, 0.2405, 0.759], ["O", 0.3842, 0.564, 0.6452], ["O", 0.3476, 0.6742, 0.9652], ["O", 0.4194, 0.1414, 0.6433], ["Zn", 0.5491, 0.8382, 0.8906], ["O", 0.1054, 0.4343, 0.7459], ["Zn", 0.057, 0.0781, 0.6729], ["Zn", 0.6505, 0.0039, 0.6171], ["Zn", 0.7876, 0.0824, 0.7492], ["Sc", 0.4221, 0.9891, 0.6689], ["O", 0.9994, 0.4991, 0.9672], ["Zn", 0.2342, 0.2003, 0.8878], ["Zn", 0.3279, 0.678, 0.8301], ["O", 0.7293, 0.0149, 0.8867], ["Zn", 0.0925, 0.7025, 0.6261], ["Zn", 0.5873, 0.2547, 0.7767], ["Zn", 0.0669, 0.7067, 0.7896], ["O", 0.5781, 0.3524, 0.7423], ["Zn", 0.074, 0.3775, 0.897], ["O", 0.4997, 0.1772, 0.6958], ["Zn", 0.387, 0.2384, 0.7212], ["O", 0.0721, 0.6807, 0.9173], ["O", 0.1663, 0.8407, 0.5963], ["O", 0.1632, 0.8262, 0.8667], ["O", 0.1285, 0.5029, 0.6619], ["Sc", 0.209, 0.6985, 0.8872], ["O", 0.8995, 0.8666, 0.9089], ["O", 0.3894, 0.677, 0.8667], ["O", 0.2019, 0.2335, 0.6489], ["Zn", 0.5496, 0.8679, 0.7141], ["O", 0.2418, 0.7838, 0.7641], ["Zn", 0.3341, 0.9986, 0.6142], ["O", 0.0107, 0.5056, 0.5993], ["O", 0.5032, 0.8539, 0.8169], ["O", 0.2907, 0.3481, 0.7109], ["O", 0.9981, 0.0014, 0.5962], ["O", 0.4972, 0.4929, 0.5972], ["O", 0.8436, 0.4494, 0.7108], ["O", 0.8235, 0.1555, 0.9668], ["O", 0.6858, 0.3539, 0.9656], ["O", 0.0105, 0.0028, 0.9666], ["Zn", 0.5322, 0.1827, 0.9494], ["O", 0.7031, 0.077, 0.7088], ["O", 0.5702, 0.4403, 0.6519], ["Zn", 0.1971, 0.3724, 0.6756], ["O", 0.478, 0.6768, 0.6971], ["O", 0.3459, 0.185, 0.9656], ["O", 0.4911, 0.0024, 0.9662], ["O", 0.5927, 0.366, 0.8086], ["O", 0.0219, 0.9118, 0.6936], ["O", 0.9256, 0.6137, 0.6502], ["O", 0.8951, 0.0406, 0.6451], ["Sc", 0.8036, 0.121, 0.6715], ["Zn", 0.7405, 0.1685, 0.9066], ["Zn", 0.6441, 0.7986, 0.8256], ["O", 0.2367, 0.0478, 0.9111], ["O", 0.257, 0.0569, 0.741], ["Zn", 0.405, 0.5206, 0.8851], ["O", 0.0867, 0.0806, 0.8625], ["Zn", 0.3184, 0.6855, 0.6705], ["Zn", 0.909, 0.7596, 0.6701], ["Zn", 0.1764, 0.0115, 0.9486], ["O", 0.2729, 0.8186, 0.6474], ["Zn", 0.2642, 0.892, 0.729], ["Zn", 0.8334, 0.3397, 0.6162], ["O", 0.5584, 0.6735, 0.9082], ["O", 0.5991, 0.9895, 0.6547], ["O", 0.6604, 0.8385, 0.5973], ["Zn", 0.0656, 0.8489, 0.9001], ["Zn", 0.8381, 0.8628, 0.6192], ["Zn", 0.5928, 0.3682, 0.897], ["O", 0.6769, 0.3532, 0.5985], ["Zn", 0.9263, 0.9113, 0.7274], ["Zn", 0.3915, 0.0297, 0.8916], ["Zn", 0.5137, 0.6713, 0.9467], ["Zn", 0.0145, 0.5468, 0.8387], ["Zn", 0.4969, 0.6637, 0.6136], ["O", 0.3284, 0.17, 0.5954], ["O", 0.0035, 0.2159, 0.6911], ["O", 0.8287, 0.1676, 0.5979], ["Zn", 0.2369, 0.5826, 0.7701], ["O", 0.1574, 0.3314, 0.9673], ["O", 0.6765, 0.8303, 0.9657], ["O", 0.7415, 0.7299, 0.6494], ["O", 0.9144, 0.6276, 0.8236], ["O", 0.7565, 0.5378, 0.9057], ["Zn", 0.7484, 0.5486, 0.7976], ["O", 0.607, 0.8984, 0.7542], ["O", 0.9616, 0.0774, 0.7471], ["Zn", 0.7338, 0.5516, 0.6266], ["O", 0.8371, 0.6863, 0.5973], ["O", 0.1791, 0.8478, 0.9664], ["O", 0.4432, 0.0586, 0.7893], ["Sc", 0.8879, 0.5414, 0.9371], ["Zn", 0.9319, 0.433, 0.7512], ["Zn", 0.4894, 0.3008, 0.84], ["O", 0.4981, 0.0023, 0.5955], ["Zn", 0.9051, 0.8068, 0.8232], ["Zn", 0.4687, 0.0097, 0.8261], ["O", 0.9075, 0.3438, 0.9173]]}, "structure_after_r2scan": {"lattice_angstrom": [[9.228, 5.328, 0.0], [-9.228, 5.328, 0.0], [0.0, 0.0, 48.685]], "sites_fractional": [["Si", 0.0005, 0.5002, 0.5644], ["Si", 0.1627, 0.8318, 0.5628], ["Si", 0.9986, 0.9977, 0.5627], ["Si", 0.1664, 0.3326, 0.5636], ["Si", 0.3306, 0.6657, 0.5631], ["Si", 0.3315, 0.1686, 0.5621], ["Si", 0.4988, 0.4969, 0.563], ["Si", 0.6627, 0.8321, 0.5622], ["Si", 0.4978, 0.0003, 0.5622], ["Si", 0.6662, 0.3353, 0.5642], ["Si", 0.8331, 0.6684, 0.5636], ["Si", 0.8309, 0.1653, 0.5634], ["C", 0.1643, 0.6653, 0.5505], ["C", 0.3304, 0.9997, 0.55], ["C", 0.164, 0.1665, 0.5499], ["C", 0.3323, 0.4988, 0.5504], ["C", 0.4973, 0.8326, 0.5498], ["C", 0.5006, 0.3331, 0.5499], ["C", 0.6648, 0.6659, 0.5504], ["C", 0.8309, 0.9992, 0.5504], ["C", 0.6664, 0.1682, 0.5505], ["C", 0.8341, 0.5009, 0.5512], ["C", 0.998, 0.8324, 0.5497], ["C", 0.9989, 0.3329, 0.5512], ["Si", 0.1658, 0.666, 0.5115], ["Si", 0.3326, 0.9998, 0.5112], ["Si", 0.166, 0.1667, 0.5113], ["Si", 0.3331, 0.4995, 0.5115], ["Si", 0.4994, 0.8329, 0.5112], ["Si", 0.5005, 0.3334, 0.5113], ["Si", 0.6663, 0.6664, 0.5114], ["Si", 0.8328, 0.9999, 0.5114], ["Si", 0.6668, 0.1674, 0.5115], ["Si", 0.8338, 0.5003, 0.5118], ["Si", 0.9996, 0.833, 0.5112], ["Si", 0.9998, 0.3333, 0.5117], ["C", 0.1667, 0.5, 0.4984], ["C", 0.3333, 0.8333, 0.4984], ["C", 0.1667, 1.0, 0.4984], ["C", 0.3333, 0.3333, 0.4984], ["C", 0.5, 0.6667, 0.4984], ["C", 0.5, 0.1667, 0.4984], ["C", 0.6667, 0.5, 0.4984], ["C", 0.8333, 0.8333, 0.4984], ["C", 0.6667, 1.0, 0.4984], ["C", 0.8333, 0.3333, 0.4984], ["C", 0.0, 0.6667, 0.4984], ["C", 0.0, 0.1667, 0.4984], ["Si", 0.1667, 0.5, 0.4595], ["Si", 0.3333, 0.8333, 0.4595], ["Si", 0.1667, 1.0, 0.4595], ["Si", 0.3333, 0.3333, 0.4595], ["Si", 0.5, 0.6667, 0.4595], ["Si", 0.5, 0.1667, 0.4595], ["Si", 0.6667, 0.5, 0.4595], ["Si", 0.8333, 0.8333, 0.4595], ["Si", 0.6667, 1.0, 0.4595], ["Si", 0.8333, 0.3333, 0.4595], ["Si", 0.0, 0.6667, 0.4595], ["Si", 0.0, 0.1667, 0.4595], ["C", 0.1667, 0.6667, 0.4465], ["C", 0.3333, 0.0, 0.4465], ["C", 0.1667, 0.1667, 0.4465], ["C", 0.3333, 0.5, 0.4465], ["C", 0.5, 0.8333, 0.4465], ["C", 0.5, 0.3333, 0.4465], ["C", 0.6667, 0.6667, 0.4465], ["C", 0.8333, 0.0, 0.4465], ["C", 0.6667, 0.1667, 0.4465], ["C", 0.8333, 0.5, 0.4465], ["C", 0.0, 0.8333, 0.4465], ["C", 0.0, 0.3333, 0.4465], ["Si", 0.1667, 0.6667, 0.4077], ["Si", 0.3333, 0.0, 0.4077], ["Si", 0.1667, 0.1667, 0.4077], ["Si", 0.3333, 0.5, 0.4077], ["Si", 0.5, 0.8333, 0.4077], ["Si", 0.5, 0.3333, 0.4077], ["Si", 0.6667, 0.6667, 0.4077], ["Si", 0.8333, 0.0, 0.4077], ["Si", 0.6667, 0.1667, 0.4077], ["Si", 0.8333, 0.5, 0.4077], ["Si", 0.0, 0.8333, 0.4077], ["Si", 0.0, 0.3333, 0.4077], ["C", 1.0, 0.5, 0.3949], ["C", 0.1667, 0.8333, 0.3949], ["C", 0.0, 0.0, 0.3949], ["C", 0.1667, 0.3333, 0.3949], ["C", 0.3333, 0.6667, 0.3949], ["C", 0.3333, 0.1667, 0.3949], ["C", 0.5, 0.5, 0.3949], ["C", 0.6667, 0.8333, 0.3949], ["C", 0.5, 1.0, 0.3949], ["C", 0.6667, 0.3333, 0.3949], ["C", 0.8333, 0.6667, 0.3949], ["C", 0.8333, 0.1667, 0.3949], ["Si", 1.0, 0.5, 0.356], ["Si", 0.1667, 0.8333, 0.356], ["Si", 0.0, 0.0, 0.356], ["Si", 0.1667, 0.3333, 0.356], ["Si", 0.3333, 0.6667, 0.356], ["Si", 0.3333, 0.1667, 0.356], ["Si", 0.5, 0.5, 0.356], ["Si", 0.6667, 0.8333, 0.356], ["Si", 0.5, 1.0, 0.356], ["Si", 0.6667, 0.3333, 0.356], ["Si", 0.8333, 0.6667, 0.356], ["Si", 0.8333, 0.1667, 0.356], ["C", 0.1667, 0.6667, 0.3431], ["C", 0.3333, 0.0, 0.3431], ["C", 0.1667, 0.1667, 0.3431], ["C", 0.3333, 0.5, 0.3431], ["C", 0.5, 0.8333, 0.3431], ["C", 0.5, 0.3333, 0.3431], ["C", 0.6667, 0.6667, 0.3431], ["C", 0.8333, 0.0, 0.3431], ["C", 0.6667, 0.1667, 0.3431], ["C", 0.8333, 0.5, 0.3431], ["C", 0.0, 0.8333, 0.3431], ["C", 0.0, 0.3333, 0.3431], ["H", 0.1667, 0.6667, 0.3211], ["H", 0.3333, 0.0, 0.3211], ["H", 0.1667, 0.1667, 0.3211], ["H", 0.3333, 0.5, 0.3211], ["H", 0.5, 0.8333, 0.3211], ["H", 0.5, 0.3333, 0.3211], ["H", 0.6667, 0.6667, 0.3211], ["H", 0.8333, 0.0, 0.3211], ["H", 0.6667, 0.1667, 0.3211], ["H", 0.8333, 0.5, 0.3211], ["H", 0.0, 0.8333, 0.3211], ["H", 0.0, 0.3333, 0.3211], ["Si", 0.0016, 0.5009, 0.0009], ["Si", 0.1682, 0.8339, 0.0002], ["Si", 0.0022, 0.0009, 0.0], ["Si", 0.1652, 0.3325, 0.0012], ["Si", 0.3355, 0.6654, 0.9995], ["Si", 0.3365, 0.1696, 0.0006], ["Si", 0.4992, 0.4972, 0.9995], ["Si", 0.6693, 0.833, 0.9994], ["Si", 0.5, 0.9995, 0.9998], ["Si", 0.6736, 0.3382, 0.9993], ["Si", 0.8361, 0.6659, 0.999], ["Si", 0.8276, 0.1611, 0.9986], ["C", 0.1699, 0.6677, 0.0125], ["C", 0.3343, 0.0014, 0.0129], ["C", 0.1687, 0.167, 0.0129], ["C", 0.3339, 0.4993, 0.0128], ["C", 0.5021, 0.8334, 0.0122], ["C", 0.5036, 0.3343, 0.0124], ["C", 0.6674, 0.6648, 0.0118], ["C", 0.8344, 0.9993, 0.0123], ["C", 0.666, 0.1669, 0.0123], ["C", 0.8361, 0.5021, 0.0132], ["C", 0.0009, 0.8333, 0.0126], ["C", 0.997, 0.3303, 0.0127], ["Si", 0.1675, 0.667, 0.0516], ["Si", 0.3335, 0.0004, 0.0517], ["Si", 0.1669, 0.1663, 0.0518], ["Si", 0.3336, 0.5002, 0.0517], ["Si", 0.5005, 0.8334, 0.0514], ["Si", 0.5008, 0.3335, 0.0515], ["Si", 0.6667, 0.6661, 0.0512], ["Si", 0.8333, 0.9998, 0.0514], ["Si", 0.6665, 0.1668, 0.0513], ["Si", 0.8335, 0.5004, 0.0517], ["Si", 0.9999, 0.833, 0.0515], ["Si", 0.9988, 0.3323, 0.0516], ["C", 0.1667, 0.5, 0.0645], ["C", 0.3333, 0.8333, 0.0645], ["C", 0.1667, 1.0, 0.0645], ["C", 0.3333, 0.3333, 0.0645], ["C", 0.5, 0.6667, 0.0645], ["C", 0.5, 0.1667, 0.0645], ["C", 0.6667, 0.5, 0.0645], ["C", 0.8333, 0.8333, 0.0645], ["C", 0.6667, 1.0, 0.0645], ["C", 0.8333, 0.3333, 0.0645], ["C", 0.0, 0.6667, 0.0645], ["C", 0.0, 0.1667, 0.0645], ["Si", 0.1667, 0.5, 0.1034], ["Si", 0.3333, 0.8333, 0.1034], ["Si", 0.1667, 1.0, 0.1034], ["Si", 0.3333, 0.3333, 0.1034], ["Si", 0.5, 0.6667, 0.1034], ["Si", 0.5, 0.1667, 0.1034], ["Si", 0.6667, 0.5, 0.1034], ["Si", 0.8333, 0.8333, 0.1034], ["Si", 0.6667, 1.0, 0.1034], ["Si", 0.8333, 0.3333, 0.1034], ["Si", 0.0, 0.6667, 0.1034], ["Si", 0.0, 0.1667, 0.1034], ["C", 0.1667, 0.6667, 0.1164], ["C", 0.3333, 0.0, 0.1164], ["C", 0.1667, 0.1667, 0.1164], ["C", 0.3333, 0.5, 0.1164], ["C", 0.5, 0.8333, 0.1164], ["C", 0.5, 0.3333, 0.1164], ["C", 0.6667, 0.6667, 0.1164], ["C", 0.8333, 0.0, 0.1164], ["C", 0.6667, 0.1667, 0.1164], ["C", 0.8333, 0.5, 0.1164], ["C", 0.0, 0.8333, 0.1164], ["C", 0.0, 0.3333, 0.1164], ["Si", 0.1667, 0.6667, 0.1552], ["Si", 0.3333, 0.0, 0.1552], ["Si", 0.1667, 0.1667, 0.1552], ["Si", 0.3333, 0.5, 0.1552], ["Si", 0.5, 0.8333, 0.1552], ["Si", 0.5, 0.3333, 0.1552], ["Si", 0.6667, 0.6667, 0.1552], ["Si", 0.8333, 0.0, 0.1552], ["Si", 0.6667, 0.1667, 0.1552], ["Si", 0.8333, 0.5, 0.1552], ["Si", 0.0, 0.8333, 0.1552], ["Si", 0.0, 0.3333, 0.1552], ["C", 1.0, 0.5, 0.168], ["C", 0.1667, 0.8333, 0.168], ["C", 0.0, 0.0, 0.168], ["C", 0.1667, 0.3333, 0.168], ["C", 0.3333, 0.6667, 0.168], ["C", 0.3333, 0.1667, 0.168], ["C", 0.5, 0.5, 0.168], ["C", 0.6667, 0.8333, 0.168], ["C", 0.5, 1.0, 0.168], ["C", 0.6667, 0.3333, 0.168], ["C", 0.8333, 0.6667, 0.168], ["C", 0.8333, 0.1667, 0.168], ["Si", 1.0, 0.5, 0.2069], ["Si", 0.1667, 0.8333, 0.2069], ["Si", 0.0, 0.0, 0.2069], ["Si", 0.1667, 0.3333, 0.2069], ["Si", 0.3333, 0.6667, 0.2069], ["Si", 0.3333, 0.1667, 0.2069], ["Si", 0.5, 0.5, 0.2069], ["Si", 0.6667, 0.8333, 0.2069], ["Si", 0.5, 1.0, 0.2069], ["Si", 0.6667, 0.3333, 0.2069], ["Si", 0.8333, 0.6667, 0.2069], ["Si", 0.8333, 0.1667, 0.2069], ["C", 0.1667, 0.6667, 0.2198], ["C", 0.3333, 0.0, 0.2198], ["C", 0.1667, 0.1667, 0.2198], ["C", 0.3333, 0.5, 0.2198], ["C", 0.5, 0.8333, 0.2198], ["C", 0.5, 0.3333, 0.2198], ["C", 0.6667, 0.6667, 0.2198], ["C", 0.8333, 0.0, 0.2198], ["C", 0.6667, 0.1667, 0.2198], ["C", 0.8333, 0.5, 0.2198], ["C", 0.0, 0.8333, 0.2198], ["C", 0.0, 0.3333, 0.2198], ["H", 0.1667, 0.6667, 0.2418], ["H", 0.3333, 0.0, 0.2418], ["H", 0.1667, 0.1667, 0.2418], ["H", 0.3333, 0.5, 0.2418], ["H", 0.5, 0.8333, 0.2418], ["H", 0.5, 0.3333, 0.2418], ["H", 0.6667, 0.6667, 0.2418], ["H", 0.8333, 0.0, 0.2418], ["H", 0.6667, 0.1667, 0.2418], ["H", 0.8333, 0.5, 0.2418], ["H", 0.0, 0.8333, 0.2418], ["H", 0.0, 0.3333, 0.2418], ["O", 0.0843, 0.881, 0.8086], ["O", 0.725, 0.6835, 0.7344], ["Zn", 0.3144, 0.3418, 0.9465], ["O", 0.3955, 0.556, 0.7641], ["Zn", 0.8832, 0.9729, 0.8793], ["Sc", 0.6465, 0.2129, 0.7198], ["O", 0.5682, 0.1676, 0.9125], ["Zn", 0.606, 0.6896, 0.7645], ["O", 0.2335, 0.3449, 0.9089], ["Zn", 0.0143, 0.1555, 0.6177], ["Sc", 0.3544, 0.3101, 0.6269], ["Zn", 0.9945, 0.3256, 0.9524], ["Zn", 0.1848, 0.5001, 0.6212], ["O", 0.7644, 0.7893, 0.8554], ["O", 0.4869, 0.4886, 0.9654], ["Zn", 0.5671, 0.247, 0.6601], ["O", 0.0921, 0.4811, 0.8687], ["Zn", 0.843, 0.8381, 0.9476], ["Zn", 0.528, 0.5731, 0.6678], ["Zn", 0.3646, 0.4933, 0.7274], ["O", 0.1459, 0.564, 0.81], ["Zn", 0.2128, 0.9735, 0.7787], ["O", 0.3837, 0.8387, 0.9087], ["Zn", 0.7321, 0.5109, 0.7356], ["Zn", 0.9159, 0.4483, 0.675], ["Zn", 0.4224, 0.8446, 0.7758], ["O", 0.3894, 0.064, 0.8537], ["Zn", 0.3265, 0.8212, 0.9475], ["O", 0.7636, 0.2643, 0.6554], ["O", 0.1678, 0.3306, 0.598], ["O", 0.438, 0.337, 0.8753], ["O", 0.3325, 0.8106, 0.7027], ["Zn", 0.7322, 0.6769, 0.8914], ["Zn", 0.0552, 0.2157, 0.73], ["O", 0.8436, 0.6653, 0.965], ["O", 0.3283, 0.6607, 0.5966], ["O", 0.697, 0.6883, 0.8008], ["O", 0.8634, 0.5352, 0.7686], ["Zn", 0.162, 0.9542, 0.8452], ["O", 0.7229, 0.1998, 0.7589], ["O", 0.3593, 0.5185, 0.6423], ["O", 0.3447, 0.6675, 0.9654], ["O", 0.3792, 0.1004, 0.6453], ["Zn", 0.5473, 0.821, 0.8928], ["O", 0.0759, 0.3898, 0.7479], ["Zn", 0.0242, 0.0411, 0.6711], ["Zn", 0.6417, 0.9911, 0.6168], ["Zn", 0.755, 0.04, 0.7488], ["Sc", 0.389, 0.9478, 0.6677], ["O", 0.9989, 0.4981, 0.9675], ["Zn", 0.2284, 0.1786, 0.8885], ["Zn", 0.308, 0.6408, 0.8322], ["O", 0.729, 0.9968, 0.895], ["Zn", 0.0687, 0.6861, 0.6248], ["Zn", 0.5593, 0.2139, 0.7768], ["Zn", 0.0426, 0.6664, 0.7904], ["O", 0.5491, 0.3119, 0.7428], ["Zn", 0.0582, 0.3494, 0.897], ["O", 0.4723, 0.1401, 0.6959], ["Zn", 0.3581, 0.197, 0.7207], ["O", 0.0657, 0.6618, 0.918], ["O", 0.1611, 0.8334, 0.5964], ["O", 0.1438, 0.7886, 0.866], ["O", 0.1003, 0.4652, 0.663], ["Sc", 0.2019, 0.676, 0.8888], ["O", 0.8968, 0.8462, 0.9096], ["O", 0.3904, 0.6564, 0.8674], ["O", 0.1668, 0.2024, 0.6484], ["Zn", 0.5197, 0.8268, 0.7143], ["O", 0.2142, 0.7424, 0.7648], ["Zn", 0.3261, 0.9994, 0.6119], ["O", 0.0063, 0.4968, 0.5994], ["O", 0.4812, 0.8207, 0.8175], ["O", 0.2583, 0.3047, 0.7116], ["O", 0.9931, 0.9927, 0.5961], ["O", 0.4998, 0.4902, 0.5969], ["O", 0.8179, 0.4129, 0.7115], ["O", 0.8194, 0.1545, 0.965], ["O", 0.6855, 0.3506, 0.9654], ["O", 0.008, 0.0011, 0.9661], ["Zn", 0.522, 0.18, 0.9508], ["O", 0.671, 0.0352, 0.709], ["O", 0.5409, 0.406, 0.6509], ["Zn", 0.1582, 0.3302, 0.6769], ["O", 0.4438, 0.6328, 0.6968], ["O", 0.3414, 0.1791, 0.9655], ["O", 0.4916, 0.9983, 0.9659], ["O", 0.5745, 0.3259, 0.8094], ["O", 0.9764, 0.8708, 0.6916], ["O", 0.8963, 0.58, 0.6485], ["O", 0.8645, 0.0128, 0.6436], ["Sc", 0.7728, 0.0867, 0.6713], ["Zn", 0.7371, 0.1291, 0.923], ["Zn", 0.6211, 0.7664, 0.8279], ["O", 0.2322, 0.0258, 0.9111], ["O", 0.2285, 0.0154, 0.7413], ["Zn", 0.4011, 0.4987, 0.8863], ["O", 0.0766, 0.0586, 0.8638], ["Zn", 0.2797, 0.6439, 0.6735], ["Zn", 0.8665, 0.7178, 0.6678], ["Zn", 0.1719, 0.0033, 0.9489], ["O", 0.241, 0.7684, 0.6486], ["Zn", 0.2397, 0.8522, 0.7301], ["Zn", 0.8257, 0.3308, 0.617], ["O", 0.5512, 0.652, 0.9095], ["O", 0.572, 0.9573, 0.6539], ["O", 0.6545, 0.8306, 0.5968], ["Zn", 0.0608, 0.8268, 0.9007], ["Zn", 0.8266, 0.8431, 0.6178], ["Zn", 0.5964, 0.3437, 0.8976], ["O", 0.6741, 0.3469, 0.5981], ["Zn", 0.8912, 0.8698, 0.7264], ["Zn", 0.3961, 0.016, 0.8936], ["Zn", 0.5123, 0.6646, 0.9479], ["Zn", 0.0034, 0.5327, 0.8418], ["Zn", 0.4912, 0.6555, 0.6146], ["O", 0.3303, 0.174, 0.5954], ["O", 0.9693, 0.173, 0.6922], ["O", 0.8279, 0.1628, 0.598], ["Zn", 0.2102, 0.5381, 0.7719], ["O", 0.1586, 0.3284, 0.9675], ["O", 0.6749, 0.8292, 0.9654], ["O", 0.7033, 0.6967, 0.6463], ["O", 0.8919, 0.5943, 0.8245], ["O", 0.7522, 0.5205, 0.9054], ["Zn", 0.7255, 0.5114, 0.7985], ["O", 0.5749, 0.8547, 0.7544], ["O", 0.928, 0.0321, 0.7476], ["Zn", 0.6962, 0.5214, 0.6221], ["O", 0.8342, 0.6768, 0.5972], ["O", 0.1764, 0.8414, 0.9664], ["O", 0.4139, 0.0191, 0.7899], ["Sc", 0.8776, 0.5278, 0.9384], ["Zn", 0.9029, 0.3921, 0.7514], ["Zn", 0.4779, 0.2706, 0.8416], ["O", 0.4956, 0.0019, 0.5955], ["Zn", 0.8828, 0.7743, 0.8239], ["Zn", 0.4434, 0.974, 0.8267], ["O", 0.9023, 0.3272, 0.9184]]}, "definitions": "The barrier for holes is the channel's valence edge less the insulator's, and that for electrons is the insulator's conduction edge less the channel's. By our own rule, the glass's valence edge passes over one filled level for every 20 anions, which in oxides usually puts it 0.2 to 0.7 eV under the highest, and with nitrogen can put it further. Its conduction edge passes over up to as many empty levels that are spread over fewer than ten atoms.", "run_times": ["r²SCAN and HSE06 on the channel's crystal (8 atoms): 8 s on 16 vCPUs (Intel Xeon).", "melt, quench and vibrations of the glass with PET-MAD, 6 runs (131 atoms): 2,087 to 3,070 s each on 4 vCPUs (AMD EPYC).", "r²SCAN relaxation of the glass in the DFT code, 6 runs (131 atoms): 145 to 1,230 s each on 16 vCPUs (AMD EPYC, Intel Xeon).", "levels of the glass in the DFT code, once with HSE06 and twice with dielectric-dependent PBE0, 6 runs (131 atoms): 496 to 3,375 s each on 16 vCPUs (AMD EPYC, Intel Xeon).", "melt and quench of the insulator on the channel with PET-MAD, 10 runs (307 atoms): 758 to 4,069 s each on 16 vCPUs (AMD EPYC, Intel Xeon).", "r²SCAN relaxation of the stack in the DFT code, 10 runs (403 atoms): 287 to 671 s each on 16 vCPUs (AMD EPYC, Intel Xeon)."]}